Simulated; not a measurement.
{"material": "amorphous SiO₂/largely crystalline HfO₂ with an oxide layer of 75% Ge and 25% Ta", "family": "dipole layers between amorphous silica and largely crystalline hafnia", "design": {"dopant": "Ta", "codopant": "Ge", "share": 75}, "added_cations_1e14_per_cm2": {"Ge": 5.44, "Ta": 1.81}, "method": "Learned potentials made this structure. NEP89 quenched the two films, and PET-MAD relaxed them, and then, with every mass set to 25 u, melted the middle of the stack at 5000 K, held it at 3200 K for 4.5 ps, cooled it to 1400 K in 9 ps and then to 100 K, and relaxed it. r²SCAN at 500 eV (PAW, Γ point, dipole correction) then relaxed it for up to 12 steps, towards 0.12 eV/Å. Atoms tagged 0 stayed where the potentials put them, and those tagged 2 moved as one body. The undoped stacks' and crystalline oxides' values were calculated beforehand in the DFT code, with the same PAW files. A threshold shift is the vacuum step of a blank, which is the same stack with a layer of HfO₂, less this stack's.", "check_against_measurements": "This method missed its check: for six elements, differences between mean shifts were 0.32 V off, where 0.25 was allowed and predicting no change gives 0.44. That supports a large change's direction, and not its size. The other quantities are unchecked. No measured shift was compared for Ge.", "limits": "There is no silicon channel, gate metal or fixed charge, and the layer was put at the interface by hand. The potentials have no explicit long-range electrostatics. PET-MAD's energies favour large dipoles more than r²SCAN's do, so it probably exaggerates differences between layers. The slab's free faces can set its gap. The melt's height is fixed by an assumed volume for each oxide, which the added thickness mostly repeats.", "note": "This is one small glass. Its step scatters from glass to glass by 0.6 to 1.2 V, depending on the layer, so only the mean of many is a prediction. A state's shares are as the DFT code divides it among the atoms, and another division would give other shares.", "zero_of_the_shifts": "The blank only adds HfO₂ to HfO₂, which should shift nothing, yet its vacuum step lies 0.26 ± 0.05 V from that of the stack with no layer, for an unknown cause. So the zero of these shifts is unsure by about that much, and those from the blank were mostly more negative than the measured ones. This layer's mean shift is negative from the blank and positive from the stack with no layer, so the calculation doesn't show which way it moves a threshold.", "threshold_shift_of_all_cells_V": {"mean": -0.209, "standard_error": 0.072, "cells": 126, "mean_from_the_stack_with_no_layer": 0.06}, "r2SCAN": {"vacuum_step_hafnia_less_silica_eV": -2.044, "slab_gap_eV": 4.256, "highest_filled_state_shares": {"O": 0.95, "Si": 0.01, "Hf": 0.03, "Ge": 0.01, "Ta": 0.01}, "lowest_empty_state_shares": {"O": 0.49, "Si": 0.01, "Hf": 0.21, "Ge": 0.16, "Ta": 0.13}, "threshold_shift_V": 0.661, "largest_force_left_eV_per_angstrom": 0.091, "dopants": {"Ge": {"effective_coordination_number": 4.11, "oxygen_bond_angstrom": 1.766, "share_of_its_oxygens_on_Si": 0.1, "share_of_its_oxygens_on_Hf": 0.48}, "Ta": {"effective_coordination_number": 4.9, "oxygen_bond_angstrom": 1.943, "share_of_its_oxygens_on_Si": 0.0, "share_of_its_oxygens_on_Hf": 0.45}}, "Si_O_Si_bridges": 47, "oxygens_on_one_Si": 2, "O_O_bonds": 0}, "structure_from_the_learned_potentials": {"cell_angstrom": [10.5, 10.5, 30.0], "elements": "O O O O O O O O Si O Si O O O Si O Si O O Si O Si O O Si Si Si O O O Si O O O Si O Si O O O Si O O O O O O O O Si Si Si Si O Si O O O O Si O O Si O Si O Si O O O Si Si Hf O O Hf Hf O O O O Hf O O O O O Hf O Hf O O O O Hf O O Hf O Hf O Hf O O O O O O Hf O O O O Hf Hf Hf O Hf O O Hf O O O Hf O Hf O O O Hf Hf O O Hf O Hf O O O Hf O Hf O Ge O Ge Ge O O Ge O O O O Ge O O Ge O O O O O O Ta O O Ta", "tags": "0010101011011011001010000001111001010101011010001010001011110011101010112121222212122121111211212112121222112222121121221121221221221121111212111111111111111111111111111", "positions_angstrom": [[5.346, 7.885, 5.805], [6.791, 5.822, 6.206], [5.831, 0.216, 10.23], [0.037, 2.566, 7.021], [6.365, 6.401, 12.287], [3.437, 4.273, 8.44], [8.763, 5.502, 12.383], [1.665, 0.792, 6.053], [3.641, 8.921, 11.441], [7.446, 2.047, 10.758], [1.586, 2.216, 6.815], [7.296, 4.916, 10.276], [0.159, 8.957, 10.878], [2.336, 8.826, 7.552], [7.358, 0.672, 9.847], [1.706, 3.33, 10.223], [7.77, 0.373, 6.654], [4.191, 5.452, 6.182], [6.873, 3.745, 12.665], [1.474, 7.513, 8.028], [5.216, 1.775, 12.263], [8.383, 5.905, 6.475], [7.542, 0.557, 8.25], [5.347, 9.317, 8.002], [9.937, 8.491, 6.265], [5.214, 8.133, 9.116], [2.143, 9.734, 6.191], [0.098, 3.675, 12.172], [4.897, 8.559, 12.374], [3.872, 8.32, 9.958], [9.911, 10.32, 11.289], [5.153, 6.782, 8.201], [8.458, 3.424, 8.341], [2.212, 2.148, 12.425], [2.932, 2.97, 9.255], [3.456, 0.02, 11.284], [5.375, 6.476, 6.604], [7.413, 8.913, 12.58], [8.534, 5.994, 8.101], [2.329, 8.217, 12.007], [9.028, 3.075, 6.843], [7.433, 1.094, 13.289], [9.893, 4.962, 10.038], [8.937, 9.77, 6.355], [0.593, 6.392, 11.892], [9.098, 7.178, 5.729], [3.725, 9.862, 5.75], [1.899, 6.135, 7.248], [8.559, 10.266, 10.411], [8.52, 4.809, 9.211], [6.325, 7.973, 11.87], [2.922, 4.879, 7.009], [5.168, 9.394, 6.373], [10.449, 7.977, 7.72], [8.082, 10.102, 13.483], [0.84, 8.941, 5.486], [6.411, 8.023, 10.225], [0.221, 1.204, 10.973], [9.578, 10.291, 12.871], [1.002, 2.545, 11.444], [6.382, 10.398, 5.94], [2.355, 1.893, 8.202], [1.12, 7.683, 11.076], [4.17, 2.275, 9.983], [6.79, 2.179, 12.274], [8.192, 1.866, 6.146], [4.626, 1.073, 10.941], [2.261, 3.598, 6.218], [1.549, 7.187, 9.601], [8.988, 4.465, 5.991], [10.127, 5.13, 11.634], [7.274, 5.124, 11.903], [3.998, 2.4, 24.088], [9.279, 2.673, 18.437], [2.709, 4.153, 24.458], [2.755, 9.5, 20.337], [1.332, 4.152, 22.989], [0.21, 9.402, 22.692], [7.99, 5.895, 22.498], [7.984, 9.397, 22.497], [4.017, 7.78, 20.224], [3.995, 9.4, 24.089], [1.547, 5.984, 19.0], [5.463, 5.901, 22.691], [5.149, 7.65, 24.51], [6.971, 4.164, 20.858], [2.736, 9.4, 22.506], [5.699, 7.334, 19.063], [9.521, 4.149, 20.521], [0.369, 4.164, 18.958], [3.3, 3.73, 14.699], [7.954, 7.649, 24.45], [6.8, 0.73, 20.883], [0.355, 4.494, 16.984], [1.332, 7.653, 22.99], [6.839, 2.161, 18.854], [2.704, 0.65, 24.46], [2.685, 2.213, 20.426], [9.518, 5.928, 18.688], [4.0, 5.9, 24.086], [6.314, 9.339, 19.26], [6.584, 4.152, 22.984], [1.926, 4.138, 20.739], [10.395, 7.653, 24.514], [5.151, 4.151, 24.511], [2.706, 7.653, 24.462], [1.616, 6.272, 15.117], [9.311, 0.682, 20.332], [9.243, 9.4, 24.081], [2.74, 5.904, 22.505], [0.213, 2.402, 22.692], [5.459, 9.402, 22.694], [4.504, 5.375, 19.294], [9.245, 2.401, 24.082], [5.441, 0.72, 19.274], [10.451, 0.724, 18.514], [5.146, 0.651, 24.513], [2.918, 6.057, 20.424], [7.953, 0.653, 24.446], [10.393, 0.651, 24.51], [7.589, 2.955, 17.119], [6.828, 7.453, 20.868], [7.956, 4.154, 24.459], [8.692, 10.065, 18.153], [6.576, 0.652, 22.981], [7.987, 2.409, 22.498], [8.054, 9.529, 20.31], [0.216, 5.903, 22.697], [10.398, 4.15, 24.512], [1.547, 0.619, 20.906], [1.33, 0.652, 22.988], [9.245, 5.899, 24.084], [4.064, 0.617, 20.738], [1.274, 2.304, 18.947], [6.579, 7.652, 22.98], [1.584, 7.697, 20.858], [0.338, 7.618, 19.106], [7.818, 1.251, 16.296], [7.098, 5.978, 18.644], [2.738, 2.398, 22.506], [8.154, 5.807, 20.374], [5.46, 2.402, 22.693], [8.182, 2.485, 20.372], [9.266, 7.883, 20.284], [0.36, 7.475, 15.352], [8.072, 9.555, 14.991], [1.681, 10.178, 15.551], [7.61, 9.96, 16.651], [1.097, 9.494, 19.004], [5.701, 3.668, 16.989], [4.482, 4.023, 18.107], [2.708, 0.783, 14.685], [0.66, 0.476, 16.691], [10.461, 7.65, 17.106], [7.523, 8.025, 17.035], [4.334, 9.255, 17.062], [5.773, 10.316, 16.896], [4.201, 2.56, 19.094], [2.345, 2.388, 14.124], [0.736, 9.002, 14.633], [8.08, 4.785, 16.402], [2.938, 9.075, 16.072], [2.947, 4.32, 17.341], [4.746, 7.619, 17.357], [0.908, 3.059, 14.914], [8.607, 6.467, 16.947], [3.764, 10.088, 18.537], [9.293, 6.748, 15.136], [1.822, 4.519, 15.814]]}, "structure_after_r2SCAN": {"cell_angstrom": [10.5, 10.5, 30.0], "elements": "O O O O O O O O Si O Si O O O Si O Si O O Si O Si O O Si Si Si O O O Si O O O Si O Si O O O Si O O O O O O O O Si Si Si Si O Si O O O O Si O O Si O Si O Si O O O Si Si Hf O O Hf Hf O O O O Hf O O O O O Hf O Hf O O O O Hf O O Hf O Hf O Hf O O O O O O Hf O O O O Hf Hf Hf O Hf O O Hf O O O Hf O Hf O O O Hf Hf O O Hf O Hf O O O Hf O Hf O Ge O Ge Ge O O Ge O O O O Ge O O Ge O O O O O O Ta O O Ta", "tags": "0010101011011011001010000001111001010101011010001010001011110011101010112121222212122121111211212112121222112222121121221121221221221121111212111111111111111111111111111", "positions_angstrom": [[5.346, 7.885, 5.805], [6.791, 5.822, 6.206], [5.876, 0.233, 10.242], [0.037, 2.566, 7.021], [6.409, 6.409, 12.309], [3.437, 4.273, 8.44], [8.809, 5.51, 12.385], [1.665, 0.792, 6.053], [3.656, 8.931, 11.448], [7.502, 2.048, 10.782], [1.586, 2.216, 6.815], [7.31, 4.924, 10.29], [0.132, 8.882, 10.916], [2.336, 8.826, 7.552], [7.406, 0.681, 9.856], [1.711, 3.3, 10.24], [7.77, 0.373, 6.654], [4.191, 5.452, 6.182], [6.934, 3.745, 12.678], [1.474, 7.513, 8.028], [5.274, 1.782, 12.268], [8.383, 5.905, 6.475], [7.542, 0.557, 8.25], [5.347, 9.317, 8.002], [9.937, 8.491, 6.265], [5.214, 8.133, 9.116], [2.143, 9.734, 6.191], [0.109, 3.634, 12.203], [4.902, 8.545, 12.384], [3.879, 8.338, 9.962], [9.962, 10.281, 11.343], [5.153, 6.782, 8.201], [8.458, 3.424, 8.341], [2.34, 2.262, 12.459], [2.932, 2.97, 9.255], [3.499, 0.035, 11.31], [5.375, 6.476, 6.604], [7.41, 8.923, 12.643], [8.534, 5.994, 8.101], [2.34, 8.222, 12.004], [9.028, 3.075, 6.843], [7.498, 1.089, 13.329], [9.896, 4.928, 10.046], [8.937, 9.77, 6.355], [0.681, 6.316, 11.882], [9.098, 7.178, 5.729], [3.725, 9.862, 5.75], [1.899, 6.135, 7.248], [8.625, 10.302, 10.433], [8.52, 4.809, 9.211], [6.34, 7.982, 11.89], [2.922, 4.879, 7.009], [5.168, 9.394, 6.373], [10.449, 7.977, 7.72], [8.134, 10.083, 13.546], [0.84, 8.941, 5.486], [6.41, 8.036, 10.242], [0.345, 1.136, 11.098], [9.631, 10.219, 12.927], [1.071, 2.529, 11.507], [6.382, 10.398, 5.94], [2.355, 1.893, 8.202], [1.145, 7.644, 11.084], [4.177, 2.277, 9.986], [6.853, 2.173, 12.298], [8.192, 1.866, 6.146], [4.666, 1.087, 10.946], [2.261, 3.598, 6.218], [1.567, 7.185, 9.598], [8.988, 4.465, 5.991], [10.165, 5.089, 11.638], [7.313, 5.131, 11.916], [4.788, 2.377, 24.331], [10.011, 2.646, 18.644], [3.499, 4.13, 24.701], [3.483, 9.482, 20.57], [2.123, 4.129, 23.231], [1.001, 9.379, 22.934], [8.78, 5.872, 22.74], [8.775, 9.374, 22.74], [4.742, 7.749, 20.467], [4.785, 9.377, 24.331], [2.279, 5.948, 19.23], [6.254, 5.878, 22.933], [5.939, 7.627, 24.752], [7.718, 4.144, 21.089], [3.527, 9.377, 22.748], [6.405, 7.34, 19.308], [10.264, 4.126, 20.729], [1.104, 4.13, 19.162], [3.793, 3.641, 14.709], [8.745, 7.626, 24.692], [7.56, 0.723, 21.114], [1.082, 4.493, 17.206], [2.122, 7.63, 23.232], [7.591, 2.14, 19.072], [3.494, 0.627, 24.702], [3.424, 2.185, 20.655], [10.242, 5.919, 18.926], [4.791, 5.877, 24.329], [7.044, 9.314, 19.532], [7.374, 4.129, 23.226], [2.689, 4.114, 20.982], [11.186, 7.63, 24.756], [5.941, 4.128, 24.753], [3.497, 7.63, 24.704], [2.307, 6.256, 15.307], [10.064, 0.664, 20.544], [10.034, 9.377, 24.323], [3.531, 5.881, 22.747], [1.003, 2.38, 22.935], [6.25, 9.38, 22.936], [5.206, 5.353, 19.466], [10.035, 2.378, 24.324], [6.185, 0.705, 19.496], [11.147, 0.7, 18.69], [5.937, 0.629, 24.755], [3.649, 6.019, 20.651], [8.744, 0.63, 24.688], [11.184, 0.628, 24.752], [8.328, 2.895, 17.317], [7.562, 7.411, 21.108], [8.746, 4.131, 24.701], [9.389, 10.066, 18.352], [7.367, 0.629, 23.223], [8.777, 2.386, 22.74], [8.806, 9.524, 20.53], [1.006, 5.88, 22.94], [11.188, 4.127, 24.754], [2.307, 0.594, 21.163], [2.12, 0.629, 23.23], [10.035, 5.876, 24.326], [4.81, 0.598, 20.96], [1.996, 2.269, 19.19], [7.369, 7.629, 23.222], [2.322, 7.664, 21.088], [1.076, 7.593, 19.338], [8.642, 1.202, 16.466], [7.827, 6.008, 18.862], [3.529, 2.375, 22.749], [8.88, 5.791, 20.598], [6.251, 2.38, 22.935], [8.931, 2.463, 20.596], [10.006, 7.874, 20.512], [1.041, 7.438, 15.563], [8.162, 9.553, 15.066], [2.353, 10.19, 15.671], [8.258, 9.946, 16.809], [1.799, 9.479, 19.247], [6.439, 3.602, 17.192], [5.2, 3.989, 18.283], [3.117, 0.767, 14.564], [1.426, 0.471, 16.897], [11.194, 7.6, 17.326], [8.285, 8.058, 17.226], [5.032, 9.315, 17.283], [6.478, 10.393, 17.241], [4.921, 2.546, 19.3], [2.7, 2.398, 14.133], [1.355, 8.984, 14.862], [8.815, 4.752, 16.674], [3.731, 9.222, 16.166], [3.708, 4.28, 17.431], [5.471, 7.691, 17.597], [1.402, 3.103, 15.108], [9.314, 6.45, 17.19], [4.449, 10.08, 18.779], [9.976, 6.713, 15.361], [2.501, 4.482, 15.964]]}, "run_times": ["melt and quench of 2 cells with the learned potential PET-MAD, 64 runs (169 atoms): 2,138 to 6,758 s each on 4 vCPUs (AMD EPYC, Intel Xeon).", "r²SCAN relaxation, 127 runs (169 atoms): 109 to 902 s each on 16 vCPUs (AMD EPYC, Intel Xeon).", "HSE06 single point, 4 runs (169 atoms): 449 to 876 s each on 16 vCPUs (AMD EPYC, Intel Xeon)."]}